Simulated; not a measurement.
{"formula": "V3Ir5", "space_group": "Amm2", "property": "electric field gradients and quadrupole couplings", "method": {"name": "r²SCAN", "program": "dft", "known_error": "These runs use the DFT code's usual PAW data, as the ground state did."}, "notes": ["The gradients are for atoms at rest. Vzz is the tensor's principal value of largest size. A coupling is the size of eQVzz/h, for the isotope's tabulated quadrupole moment Q (Stone, IAEA, INDC(NDS)-0833, 2021). A site's number counts its element's sites in the structure's order.", "Spin–orbit coupling is left out, which can move the gradients at and beside Ir. In our tests it moved some heavy elements' by next to nothing, and Bi's in Bi₂Se₃ by over half.", "The gradients are those of the magnetic state, whose order, uneven filling of the orbitals or slight distortion can give a site a gradient or an asymmetry that the structure's symmetry forbids. Where it makes a site's atoms differ, the largest is given. An NQR line leaves out the hyperfine field of that order, which would split it.", "The remaining notes are on the crystal's structure and ground state.", "r²SCAN can give a metal moments that are too large, or that the real one lacks, and can choose the wrong order."], "caution": "Some of these results are doubtful; see the notes after them.", "values": {"sites": {"V1": {"Vzz_1e21_V_per_m2": -1.21, "asymmetry": 0.68, "isotope": "51V", "quadrupole_coupling_size_MHz": 1.52, "highest_NQR_line_MHz": 0.31}, "V2": {"Vzz_1e21_V_per_m2": 1.7, "asymmetry": 0.26, "isotope": "51V", "quadrupole_coupling_size_MHz": 2.13, "highest_NQR_line_MHz": 0.454}, "V3": {"Vzz_1e21_V_per_m2": -1.93, "asymmetry": 0.05, "isotope": "51V", "quadrupole_coupling_size_MHz": 2.42, "highest_NQR_line_MHz": 0.519}, "Ir1": {"Vzz_1e21_V_per_m2": -7.94, "asymmetry": 0.35, "Vzz_axis": "along a", "isotope": "191Ir", "quadrupole_coupling_size_MHz": 157, "highest_NQR_line_MHz": 80.0}, "Ir2": {"Vzz_1e21_V_per_m2": 9.05, "asymmetry": 0.61, "isotope": "191Ir", "quadrupole_coupling_size_MHz": 179, "highest_NQR_line_MHz": 94.6}, "Ir3": {"Vzz_1e21_V_per_m2": -5.46, "asymmetry": 0.75, "Vzz_axis": "along a", "isotope": "191Ir", "quadrupole_coupling_size_MHz": 108, "highest_NQR_line_MHz": 58.8}}}, "structure": {"cell": {"a": 4.335, "b": 5.442, "c": 9.339}, "sites": [["V", "2a", 0, 0, 0], ["V", "2a", 0, 0, 0.4946], ["V", "2b", 0.5, 0, 0.6704], ["Ir", "2b", 0.5, 0, 0.1648], ["Ir", "4d", 0, 0.2506, 0.7417], ["Ir", "4e", 0.5, 0.2511, 0.4186]], "relaxed_in": "r²SCAN", "starting_structure": "a guess, made by putting other elements into another crystal's structure, and relaxing or resizing it with learned potentials"}, "ground_state": {"method": "r²SCAN", "program": "dft", "energy_above_hull_meV_per_atom": 27, "magnetic_order": "antiferromagnetic"}, "notes_on_the_results": {"notes": ["By Löwdin's projections in the DFT code, Ir1's d orbitals hold 7.86 electrons, and dxy + dx²−y² − (dxz + dyz)/2 − dz² is 0.00, with z along the axis of Vzz; Ir2's d orbitals hold 7.92 electrons, and dxy + dx²−y² − (dxz + dyz)/2 − dz² is −0.06, with z along the axis of Vzz; Ir3's d orbitals hold 7.92 electrons, and dxy + dx²−y² − (dxz + dyz)/2 − dz² is −0.06, with z along the axis of Vzz. These counts move charge from anions to cations, so they compare only between sites with like neighbours, and to about 0.03 electron. A positive imbalance makes Vzz more positive, but uneven p orbitals, which aren't counted, often outweigh it.", "The gradient at Ir1, Ir2 and Ir3 is less sure than the known error says.", "At V1, V2 and V3, a coarser mesh of k-points may change the gradient by up to a quarter, or by 0.04 × 10²¹ V/m² where it is small."]}, "run_times": {"this_property": ["r²SCAN single point with electric field gradients (16 atoms, 880 k-points, spin-polarised): 5.3 min on 16 vCPUs (Intel Xeon).", "r²SCAN single point with electric field gradients on a coarser k-mesh as a check (16 atoms, 392 k-points, spin-polarised): 85 s on 16 vCPUs (Intel Xeon).", "r²SCAN single point (16 atoms, 480 k-points, spin-polarised): 1.9 min on 16 vCPUs (AMD EPYC).", "Together these used 2.3 vCPU-hours."]}}